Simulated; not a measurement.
{"material": "amorphous SiO₂/largely crystalline HfO₂ with an oxide layer of 75% Sc and 25% Be", "family": "dipole layers between amorphous silica and largely crystalline hafnia", "design": {"dopant": "Be", "codopant": "Sc", "share": 75}, "added_cations_1e14_per_cm2": {"Be": 1.81, "Sc": 5.44}, "method": "Learned potentials made this structure. NEP89 quenched the two films, and PET-MAD relaxed them, and then, with every mass set to 25 u, melted the middle of the stack at 5000 K, held it at 3200 K for 4.5 ps, cooled it to 1400 K in 9 ps and then to 100 K, and relaxed it. r²SCAN at 500 eV (PAW, Γ point, dipole correction) then relaxed it for up to 12 steps, towards 0.12 eV/Å. Atoms tagged 0 stayed where the potentials put them, and those tagged 2 moved as one body. The undoped stacks' and crystalline oxides' values were calculated beforehand in the DFT code, with the same PAW files. A threshold shift is the vacuum step of a blank, which is the same stack with a layer of HfO₂, less this stack's.", "check_against_measurements": "This method missed its check: for six elements, differences between mean shifts were 0.32 V off, where 0.25 was allowed and predicting no change gives 0.44. That supports a large change's direction, and not its size. The other quantities are unchecked. No measured shift was compared for Be. Measured with Sc alone, in other stacks: −0.05 V for a whole film of its oxide, with fixed charge taken out (Adachi et al., ECS Transactions 11(4), 157, 2007).", "limits": "There is no silicon channel, gate metal or fixed charge, and the layer was put at the interface by hand. The potentials have no explicit long-range electrostatics. PET-MAD's energies favour large dipoles more than r²SCAN's do, so it probably exaggerates differences between layers. The slab's free faces can set its gap. The melt's height is fixed by an assumed volume for each oxide, which the added thickness mostly repeats.", "note": "This is one small glass. Its step scatters from glass to glass by 0.6 to 1.2 V, depending on the layer, so only the mean of many is a prediction. A state's shares are as the DFT code divides it among the atoms, and another division would give other shares.", "zero_of_the_shifts": "The blank only adds HfO₂ to HfO₂, which should shift nothing, yet its vacuum step lies 0.26 ± 0.05 V from that of the stack with no layer, for an unknown cause. So the zero of these shifts is unsure by about that much, and those from the blank were mostly more negative than the measured ones. This layer's mean shift is negative from the blank and positive from the stack with no layer, so the calculation doesn't show which way it moves a threshold.", "threshold_shift_of_all_cells_V": {"mean": -0.103, "standard_error": 0.061, "cells": 128, "mean_from_the_stack_with_no_layer": 0.162}, "r2SCAN": {"vacuum_step_hafnia_less_silica_eV": -1.696, "slab_gap_eV": 4.381, "highest_filled_state_shares": {"O": 0.94, "Si": 0.02, "Hf": 0.01, "Sc": 0.01, "Be": 0.02}, "lowest_empty_state_shares": {"O": 0.35, "Si": 0.0, "Hf": 0.33, "Sc": 0.32, "Be": 0.0}, "threshold_shift_V": -0.133, "largest_force_left_eV_per_angstrom": 0.021, "dopants": {"Be": {"effective_coordination_number": 2.93, "oxygen_bond_angstrom": 1.547, "share_of_its_oxygens_on_Si": 0.5, "share_of_its_oxygens_on_Hf": 0.33}, "Sc": {"effective_coordination_number": 4.65, "oxygen_bond_angstrom": 2.071, "share_of_its_oxygens_on_Si": 0.22, "share_of_its_oxygens_on_Hf": 0.83}}, "Si_O_Si_bridges": 43, "oxygens_on_one_Si": 10, "O_O_bonds": 0}, "structure_from_the_learned_potentials": {"cell_angstrom": [10.5, 10.5, 28.0], "elements": "O O Si O O Si O O O O Si Si O Si O O Si Si Si O Si O O O Si Si O O O O Si Si O O O O Si O O O O O Si O Si Si O Si O O O O Si O O O O O O O O Si O Si Si Si O O Si O O O O O Hf O O O O O O Hf Hf Hf Hf O Hf Hf O O O O O O O Hf O Hf O O O O O O Hf O Hf Hf O O Hf O Hf O O O O O Hf Hf Hf O O Hf O O O Hf O O O Hf Hf O O Hf O O O O Hf Hf O O Sc Be O Sc O O O Sc Sc Be O O Sc O O O O O Sc", "tags": "1001110011011110011100101001010001101000000101000011000101100111111101012112212121111221111122222121122112221122212211111111222211122122121122221111111111111111111", "positions_angstrom": [[2.333, 5.004, 14.547], [4.109, 6.675, 7.185], [1.584, 4.051, 7.708], [6.742, 2.419, 19.171], [6.898, 5.813, 11.254], [1.879, 3.11, 10.34], [2.352, 7.379, 5.432], [8.678, 5.124, 7.325], [2.257, 1.776, 9.487], [8.815, 3.636, 9.438], [1.629, 8.667, 6.152], [6.754, 5.894, 12.909], [8.582, 2.91, 12.033], [1.83, 8.666, 9.367], [4.425, 5.91, 10.775], [1.655, 8.47, 7.779], [7.398, 9.168, 8.241], [2.704, 9.32, 13.13], [8.276, 0.155, 10.767], [2.922, 3.375, 11.506], [3.836, 0.393, 6.01], [2.869, 3.189, 7.24], [3.581, 0.127, 13.58], [0.127, 3.354, 7.544], [3.229, 6.932, 11.263], [7.943, 5.652, 5.961], [7.91, 9.407, 5.141], [0.51, 8.993, 10.267], [6.96, 10.434, 7.321], [2.432, 7.275, 9.919], [5.672, 6.67, 7.605], [6.789, 10.482, 5.7], [5.194, 10.15, 5.46], [2.943, 9.81, 9.595], [9.133, 9.872, 11.91], [5.534, 3.272, 6.366], [0.07, 9.095, 11.854], [0.074, 8.82, 5.664], [6.182, 8.06, 8.301], [6.534, 6.389, 6.274], [7.602, 4.289, 5.089], [2.514, 9.981, 5.758], [3.943, 3.288, 6.011], [4.761, 1.175, 9.992], [9.007, 8.393, 5.867], [4.592, 1.409, 13.795], [3.984, 0.674, 7.616], [2.973, 6.073, 6.179], [8.116, 2.613, 6.992], [3.692, 1.853, 5.256], [0.427, 2.996, 11.002], [1.828, 4.336, 9.282], [9.042, 3.619, 7.84], [3.614, 4.779, 5.357], [7.008, 1.477, 5.056], [2.447, 6.069, 12.385], [8.846, 6.849, 5.314], [3.492, 8.378, 12.053], [7.884, 4.888, 13.585], [8.65, 8.45, 7.465], [5.913, 5.393, 8.573], [3.467, 0.762, 9.144], [9.272, 1.215, 10.079], [9.375, 2.734, 10.681], [5.713, 2.001, 10.977], [5.808, 5.164, 10.22], [6.863, 7.338, 13.576], [5.849, 3.535, 10.42], [7.038, 2.917, 5.826], [7.77, 9.539, 9.729], [1.665, 5.462, 6.93], [5.058, 2.18, 12.444], [0.527, 5.928, 22.938], [9.304, 2.406, 19.247], [5.291, 2.429, 17.715], [8.167, 7.669, 20.929], [5.446, 0.674, 21.124], [9.204, 4.134, 17.271], [8.211, 2.417, 22.883], [1.586, 9.323, 19.123], [0.521, 2.428, 22.943], [5.336, 9.517, 17.291], [2.82, 7.627, 18.736], [0.091, 6.019, 17.496], [2.647, 4.218, 18.853], [0.52, 9.43, 22.944], [6.919, 4.168, 22.51], [7.986, 7.651, 18.879], [9.266, 9.513, 19.292], [3.893, 3.98, 17.165], [10.149, 5.922, 15.448], [6.8, 6.006, 18.825], [8.167, 4.166, 20.925], [8.211, 9.414, 22.889], [5.446, 4.174, 21.12], [1.669, 7.679, 22.515], [0.196, 0.676, 21.127], [2.644, 0.525, 18.774], [2.917, 7.685, 20.928], [4.047, 2.442, 19.297], [6.533, 3.999, 17.181], [8.167, 0.665, 20.931], [5.446, 7.677, 21.123], [6.57, 0.88, 17.183], [3.565, 4.416, 13.027], [0.194, 7.678, 21.128], [4.331, 2.424, 21.41], [6.917, 7.669, 22.514], [0.094, 7.705, 12.652], [2.131, 8.535, 14.431], [1.667, 0.678, 22.518], [8.216, 5.913, 22.884], [9.582, 2.423, 21.412], [4.068, 5.83, 19.182], [5.77, 2.422, 22.938], [2.962, 9.43, 22.888], [8.168, 2.661, 14.816], [6.785, 9.306, 18.685], [7.884, 4.166, 18.83], [7.768, 0.767, 15.401], [0.042, 2.38, 17.46], [5.884, 1.001, 14.614], [1.371, 7.625, 17.206], [7.92, 0.698, 18.837], [2.918, 4.176, 20.925], [2.967, 5.929, 22.879], [2.965, 2.432, 22.886], [9.584, 5.922, 21.412], [6.616, 9.093, 15.785], [4.38, 7.692, 17.28], [6.846, 6.383, 16.026], [9.58, 9.425, 21.415], [6.916, 0.669, 22.515], [4.093, 9.454, 19.207], [5.774, 5.922, 22.934], [4.334, 5.925, 21.406], [1.564, 5.943, 19.038], [0.196, 4.173, 21.126], [9.272, 7.676, 17.403], [1.553, 2.298, 18.816], [1.672, 4.176, 22.513], [4.33, 9.426, 21.413], [5.769, 9.422, 22.941], [2.917, 0.683, 20.931], [2.38, 3.505, 15.721], [8.205, 3.344, 13.395], [9.487, 10.385, 14.822], [0.138, 9.224, 17.756], [1.16, 0.337, 17.063], [3.689, 2.656, 14.409], [4.033, 0.712, 17.244], [8.206, 4.911, 15.581], [1.071, 6.741, 14.081], [6.804, 7.68, 15.079], [9.319, 5.869, 19.258], [1.236, 4.211, 17.269], [5.397, 5.804, 17.381], [1.274, 10.048, 12.596], [9.05, 0.914, 17.168], [0.789, 2.27, 15.481], [5.325, 5.179, 13.301], [6.962, 0.991, 11.231], [0.806, 0.327, 14.938]]}, "structure_after_r2SCAN": {"cell_angstrom": [10.5, 10.5, 28.0], "elements": "O O Si O O Si O O O O Si Si O Si O O Si Si Si O Si O O O Si Si O O O O Si Si O O O O Si O O O O O Si O Si Si O Si O O O O Si O O O O O O O O Si O Si Si Si O O Si O O O O O Hf O O O O O O Hf Hf Hf Hf O Hf Hf O O O O O O O Hf O Hf O O O O O O Hf O Hf Hf O O Hf O Hf O O O O O Hf Hf Hf O O Hf O O O Hf O O O Hf Hf O O Hf O O O O Hf Hf O O Sc Be O Sc O O O Sc Sc Be O O Sc O O O O O Sc", "tags": "1001110011011110011100101001010001101000000101000011000101100111111101012112212121111221111122222121122112221122212211111111222211122122121122221111111111111111111", "positions_angstrom": [[2.578, 4.933, 14.506], [4.109, 6.675, 7.185], [1.584, 4.051, 7.708], [7.025, 2.155, 19.022], [7.005, 5.684, 11.192], [1.921, 3.044, 10.327], [2.352, 7.379, 5.432], [8.678, 5.124, 7.325], [2.273, 1.705, 9.476], [8.843, 3.595, 9.438], [1.629, 8.667, 6.152], [6.93, 5.751, 12.848], [8.622, 2.721, 11.968], [1.911, 8.587, 9.354], [4.489, 5.737, 10.828], [1.655, 8.47, 7.779], [7.398, 9.168, 8.241], [2.862, 9.248, 13.047], [8.384, 0.081, 10.718], [2.984, 3.274, 11.484], [3.836, 0.393, 6.01], [2.869, 3.189, 7.24], [3.772, 0.046, 13.432], [0.127, 3.354, 7.544], [3.309, 6.826, 11.217], [7.943, 5.652, 5.961], [7.91, 9.407, 5.141], [0.6, 8.852, 10.274], [6.96, 10.434, 7.321], [2.568, 7.19, 9.85], [5.672, 6.67, 7.605], [6.789, 10.482, 5.7], [5.194, 10.15, 5.46], [3.008, 9.74, 9.6], [9.26, 9.832, 11.869], [5.534, 3.272, 6.366], [0.176, 9.013, 11.85], [0.074, 8.82, 5.664], [6.182, 8.06, 8.301], [6.534, 6.389, 6.274], [7.602, 4.289, 5.089], [2.514, 9.981, 5.758], [3.943, 3.288, 6.011], [4.79, 1.101, 9.994], [9.007, 8.393, 5.867], [4.772, 1.324, 13.711], [3.984, 0.674, 7.616], [2.973, 6.073, 6.179], [8.116, 2.613, 6.992], [3.692, 1.853, 5.256], [0.471, 2.923, 10.995], [1.849, 4.289, 9.29], [9.042, 3.619, 7.84], [3.614, 4.779, 5.357], [7.008, 1.477, 5.056], [2.509, 5.979, 12.336], [8.846, 6.849, 5.314], [3.616, 8.259, 11.996], [8.03, 4.704, 13.506], [8.65, 8.45, 7.465], [5.913, 5.393, 8.573], [3.494, 0.703, 9.147], [9.348, 1.139, 9.977], [9.435, 2.643, 10.624], [5.816, 1.92, 10.9], [5.884, 5.067, 10.186], [7.12, 7.196, 13.482], [5.936, 3.438, 10.308], [7.038, 2.917, 5.826], [7.849, 9.445, 9.725], [1.665, 5.462, 6.93], [5.238, 2.152, 12.39], [0.837, 5.642, 22.802], [9.6, 2.123, 19.132], [5.556, 2.174, 17.562], [8.477, 7.384, 20.794], [5.756, 0.388, 20.989], [9.462, 3.881, 17.156], [8.521, 2.132, 22.748], [1.897, 9.03, 18.983], [0.831, 2.143, 22.807], [5.592, 9.268, 17.171], [3.124, 7.343, 18.599], [0.373, 5.74, 17.404], [2.936, 3.937, 18.734], [0.83, 9.145, 22.809], [7.229, 3.883, 22.375], [8.278, 7.385, 18.746], [9.569, 9.247, 19.147], [4.132, 3.714, 17.028], [10.396, 5.663, 15.349], [7.101, 5.741, 18.697], [8.477, 3.881, 20.79], [8.521, 9.129, 22.754], [5.756, 3.888, 20.985], [1.979, 7.394, 22.38], [0.506, 0.39, 20.991], [2.916, 0.258, 18.648], [3.227, 7.4, 20.793], [4.351, 2.175, 19.16], [6.788, 3.76, 17.057], [8.477, 0.38, 20.795], [5.756, 7.391, 20.987], [6.807, 0.603, 17.083], [3.731, 4.352, 12.935], [0.504, 7.393, 20.993], [4.641, 2.139, 21.274], [7.227, 7.384, 22.378], [0.215, 7.655, 12.697], [2.286, 8.519, 14.382], [1.977, 0.393, 22.383], [8.526, 5.628, 22.748], [9.892, 2.138, 21.277], [4.378, 5.552, 19.049], [6.08, 2.136, 22.802], [3.272, 9.145, 22.753], [8.358, 2.465, 14.73], [7.083, 9.023, 18.53], [8.154, 3.898, 18.706], [7.976, 0.553, 15.291], [0.319, 2.104, 17.363], [6.036, 0.906, 14.572], [1.676, 7.323, 17.056], [8.192, 0.429, 18.705], [3.228, 3.891, 20.789], [3.277, 5.643, 22.744], [3.275, 2.146, 22.751], [9.894, 5.637, 21.276], [6.868, 8.912, 15.642], [4.661, 7.427, 17.144], [7.13, 6.199, 15.932], [9.89, 9.14, 21.28], [7.226, 0.383, 22.38], [4.4, 9.185, 19.076], [6.084, 5.637, 22.799], [4.644, 5.64, 21.271], [1.868, 5.681, 18.929], [0.506, 3.888, 20.991], [9.568, 7.401, 17.278], [1.849, 2.028, 18.721], [1.982, 3.891, 22.378], [4.64, 9.14, 21.278], [6.079, 9.136, 22.806], [3.227, 0.397, 20.796], [2.57, 3.367, 15.6], [8.312, 3.161, 13.334], [9.688, 10.181, 14.699], [0.45, 8.924, 17.627], [1.364, 0.11, 16.982], [3.856, 2.551, 14.308], [4.275, 0.44, 17.117], [8.465, 4.692, 15.484], [1.254, 6.63, 14.054], [7.077, 7.495, 14.982], [9.621, 5.597, 19.138], [1.476, 3.936, 17.212], [5.678, 5.552, 17.252], [1.42, 9.971, 12.528], [9.254, 0.734, 17.019], [1.028, 2.058, 15.379], [5.488, 5.095, 13.285], [7.039, 0.886, 11.14], [1.002, 0.132, 14.808]]}, "run_times": ["melt and quench of 2 cells with the learned potential PET-MAD, 64 runs (163 atoms): 2,626 to 5,977 s each on 4 vCPUs (AMD EPYC, Intel Xeon).", "r²SCAN relaxation, 128 runs (163 atoms): 97 to 1,027 s each on 16 vCPUs (AMD EPYC, Intel Xeon).", "HSE06 single point, 4 runs (163 atoms): 608 to 987 s each on 16 vCPUs (AMD EPYC, Intel Xeon)."]}